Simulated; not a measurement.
{"formula": "SrGd2O4", "space_group": "Fd-3m", "property": "lattice thermal conductivity", "of": {"temperature_K": 600}, "method": {"name": "the phonons' Boltzmann equation with three-phonon, four-phonon and isotope scattering but none by spins, and wave-like tunnelling between branches, on forces from r²SCAN", "program": "The DFT code, phono3py 4.13 and FourPhonon 1.3, with our own scripts for the force constants", "known_error": "In our test of r²SCAN near 300 K on 7 crystals with such strongly damped phonons, it was typically a factor of 1.4 from the measured value, and mostly too low. None of those was a metal or a magnet, or held hydrogen."}, "notes": ["The crystal is taken as perfectly ordered, and any mixing of its elements on one kind of site, as in a solid solution, would usually lower the conductivity, and greatly if their masses differ widely.", "The conductivity is a mean over directions, for the perfect lattice as it is at 0 K, whether or not that survives to this temperature.", "The force constants were fitted to the forces in 44 randomly displaced supercells, with Born charges found by perturbation theory with PBEsol, on the crystal as relaxed in that.", "The strongest bonds set the cubic forces' share, which says little of a loosely held atom.", "The carriers' medians are weighted by the heat that each mode carries, and that of the free path needn't be the product of the other two. These medians follow whichever modes still carry the heat, so more scattering can raise them.", "Branches are counted from the lowest at each wavevector.", "The phonons' mesh has 729 wavevectors, and a listed mode's share of the heat is that of all its equivalent wavevectors together. The modes nearest Γ also stand for the longer waves that the mesh misses, so their shares, and those of the lowest frequencies, depend on the mesh.", "Tunnelling between branches is in the conductivity, and is left out of the shares of the heat and of the medians.", "The grains' walls are taken to scatter every phonon.", "The heat capacity and the diffusivity too are the vibrations' alone.", "Wavevectors q are in the reciprocal axes of the conventional cell.", "The remaining notes are on the crystal's structure and ground state.", "The gap in r²SCAN is typically 20 to 30% too narrow, by our tests.", "r²SCAN can choose the wrong magnetic order, or give one to a crystal that really has none."], "caution": "Some of these results are doubtful; see the notes after them.", "values": {"conductivity_W_per_m_K": 5.7, "isotopically_pure_conductivity_W_per_m_K": 5.7, "conductivity_in_100_nm_grains_W_per_m_K": 3.4, "frequency_below_which_heat_is_carried_in_100_nm_grains_cm-1": {"50%": 57, "90%": 147}, "percent_of_heat_by_the_lowest_three_branches_in_100_nm_grains": 71, "lattice_thermal_diffusivity_mm2_per_s": 2.5, "isochoric_heat_capacity_MJ_per_m3_K": 2.28, "heat_carriers": {"median_free_path_nm": 64, "median_speed_km_per_s": 2.6, "median_lifetime_ps": 21, "percent_of_heat_capacity_that_carries_half_the_heat": 0.69}, "frequency_below_which_heat_is_carried_cm-1": {"50%": 43, "90%": 109}, "percent_of_heat_by_frequency_cm-1": {"0 to 20": 8, "20 to 40": 39, "40 to 60": 23, "60 to 80": 14, "80 to 100": 4, "100 to 120": 3, "120 to 140": 2, "140 to 160": 2, "over 160": 5}, "percent_of_heat_by_branch": {"1": 27, "2": 30, "3": 26, "4": 1, "5": 1, "6": 5, "7 to 42": 10}, "modes_that_carry_the_most_heat": [{"branch": 3, "at": "q = (1/9, 1/9, 1/9)", "equivalent_wavevectors": 8, "frequency_cm-1": 35, "speed_km_per_s": 5.2, "lifetime_ps": 57, "percent_of_heat": 10.3}, {"branch": 3, "at": "q = (2/9, 0, 0)", "equivalent_wavevectors": 6, "frequency_cm-1": 36, "speed_km_per_s": 4.8, "lifetime_ps": 57, "percent_of_heat": 6.0}, {"branch": 1, "at": "q = (1/3, 1/9, 1/9)", "equivalent_wavevectors": 24, "frequency_cm-1": 31, "speed_km_per_s": 2.8, "lifetime_ps": 37, "percent_of_heat": 4.0}, {"branch": 1, "at": "q = (1/9, 1/9, 1/9)", "equivalent_wavevectors": 8, "frequency_cm-1": 15, "speed_km_per_s": 2.2, "lifetime_ps": 120, "percent_of_heat": 4.0}, {"branch": 2, "at": "q = (1/9, 1/9, 1/9)", "equivalent_wavevectors": 8, "frequency_cm-1": 15, "speed_km_per_s": 2.2, "lifetime_ps": 120, "percent_of_heat": 4.0}, {"branch": 3, "at": "q = (1/3, 1/9, 1/9)", "equivalent_wavevectors": 24, "frequency_cm-1": 61, "speed_km_per_s": 4.5, "lifetime_ps": 13, "percent_of_heat": 3.6}, {"branch": 2, "at": "q = (1/3, 1/9, 1/9)", "equivalent_wavevectors": 24, "frequency_cm-1": 32, "speed_km_per_s": 2.5, "lifetime_ps": 37, "percent_of_heat": 3.1}, {"branch": 3, "at": "q = (2/9, 2/9, 0)", "equivalent_wavevectors": 12, "frequency_cm-1": 54, "speed_km_per_s": 4.7, "lifetime_ps": 19, "percent_of_heat": 3.1}], "heat_capacity_weighted_anharmonic_linewidth_percent_of_frequency": 4.5, "cubic_forces_at_classical_thermal_displacements_percent_of_harmonic": 23, "four_phonon_percent_of_heat_carrying_phonons_scattering": 7, "tunnelling_percent_of_conductivity": 8}, "structure": {"origin_choice": 2, "cell": {"a": 9.913}, "sites": [["Sr", "8a", 0.125, 0.125, 0.125], ["Gd", "16d", 0.5, 0.5, 0.5], ["O", "32e", 0.2661, 0.2661, 0.2661]], "relaxed_in": "r²SCAN", "starting_structure": "a guess, made by putting other elements into a known structure and scaling its cell"}, "ground_state": {"method": "r²SCAN", "program": "dft", "energy_above_hull_meV_per_atom": 26, "magnetic_order": "antiferromagnetic"}, "notes_on_the_results": {"notes": ["The forces are those of the antiferromagnetic state that was calculated, at 0 K. Its spins then have less symmetry than the crystal, so the fit averages the force constants over their domains, and misses the harmonic forces by 1.4%. Heat that the spins carry is left out, and so is their scattering of phonons. That scattering would lower the lattice's part, above all where the spins are disordered. In our test at 300 K, MnF₂, MnO and MnTe, and NiO and Fe₂O₃ with a U, came out at 0.7 to 1.4 times their measured conductivities, but Cr₂O₃ at 3.4 times.", "The conductivity would be 8% higher without four-phonon scattering, and 1% lower in the relaxation-time approximation.", "Our own correction for the longest sound waves, which phono3py's mesh samples poorly, gives 14% of the conductivity.", "Tunnelling isn't calculated again for the mean values without four-phonon scattering, with one isotope of each element and in grains, but is held at 0.45 W/(m K).", "By the fitted force constants, the lowest optical mode at Γ is 73 cm⁻¹, with 96% of its kinetic energy on Gd; and the lowest mode of the waves that double the cell, at L, is 51 cm⁻¹, moving the atoms mostly across the wavevector, with 78% of its kinetic energy on Gd and 12% on O.", "At 600 K its phonons are strongly damped. Heat then also shifts their frequencies, which is left out, and can change the value by a third or more.", "A separate calculation of its harmonic spectrum, by frozen waves, found no imaginary mode at its own wavevectors.", "The remaining notes are on the crystal's structure and ground state.", "The crystal lies 26 meV per atom above another structure of this formula, a measured one (COD 1532402) in space group Pnma."]}, "run_times": {"this_property": ["Drawing of randomly displaced supercells: 1 s on 4 vCPUs (AMD EPYC).", "r²SCAN single point, 30 runs (spin-polarised): from 17 s (70 atoms, 2 k-points) to 75 s (70 atoms, 9 k-points) on 16 vCPUs (AMD EPYC), summing to 14 min.", "r²SCAN single point, 18 runs (spin-polarised): from 32 s (42 atoms, 4 k-points) to 49 s (56 atoms, 2 k-points) on 4 vCPUs (AMD EPYC), summing to 13 min.", "PBEsol single point, 2 runs (14 atoms, spin-polarised): 16 s (4×4×4 k-mesh) and 23 s (192 k-points) on 4 vCPUs (AMD EPYC).", "PBEsol relaxation (14 atoms, 4×4×4 k-mesh, spin-polarised, 6 steps): 12 s on 16 vCPUs (AMD EPYC).", "PBEsol single point with band energies (14 atoms, 192 k-points, bands at 51 k-points, spin-polarised): 16 s on 16 vCPUs (AMD EPYC).", "PBEsol single point with band energies (14 atoms, 192 k-points, bands at 8 k-points, spin-polarised): 27 s on 4 vCPUs (AMD EPYC).", "PBEsol DFPT permittivity and Born charges with their ground state (14 atoms, 75 k-points, spin-polarised): 2.2 min on 16 vCPUs (AMD EPYC).", "phono3py and FourPhonon, phonon Boltzmann transport with three-phonon scattering and randomly sampled four-phonon processes, after a fit of force constants to given forces (14 atoms, 729 three-phonon q-points): 80 s on 16 vCPUs (Intel Xeon).", "Together these used 5.8 vCPU-hours."]}}